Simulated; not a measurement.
{"formula": "SmMg2H7", "space_group": "P4_12_12", "property": "quasiparticle band gap", "method": {"name": "G₀W₀ from r²SCAN, without phonons or spin–orbit coupling", "program": "our DFT code", "known_error": "In our tests on five crystals with 4f electrons in the core, to which it gave 4 to 7 eV, G₀W₀ from r²SCAN lay 0.4 to 2.2 eV above the measured gap, mostly an edge of absorption, which real 4f levels can lower."}, "notes": ["The 4f electrons of Sm are held in the core, so this is the gap between the other bands, and any 4f level inside it is missed. There is no harder PAW file with that core, so every run has the usual one for Sm.", "Excitons absorb light below this gap: by some tens of meV in a covalent semiconductor, by up to several tenths of an eV in an oxide, and by 1 to 4 eV where molecular ions or separate groups, such as NO₂⁻ or VO₄³⁻, hold them.", "Our DFT code gives the quasiparticle levels, and our own scripts extrapolate them in plane waves and k-points and interpolate them onto a denser mesh of k-points.", "Coordinates of k are in the reciprocal axes of the conventional cell.", "The remaining notes are on the crystal's structure and ground state.", "Sm is calculated as trivalent, with its 4f electrons held in the core, so their moment and levels are left out. Its PAW file is pslibrary's, regenerated with an added f projector that was set by agreement with VASP.", "Sm's empty 4f level may really lie below the conduction band, and narrow the gap."], "values": {"band_gap_eV": 4.12, "gap_type": "indirect", "valence_top_at": "R", "conduction_bottom_at": "near k = (0.4, 0.4, 0.11)", "least_direct_gap_eV": 4.39, "least_direct_gap_at": "near k = (0.32, 0.32, 0.27)", "numerical_error_eV": 0.06, "quasiparticle_weight_at_valence_top": 0.78, "quasiparticle_weight_at_conduction_bottom": 0.81, "gap_between_the_same_states_in_r²SCAN_eV": 2.84, "gap_between_the_same_states_with_bare_exchange_eV": 9.7}, "structure": {"cell": {"a": 6.198, "c": 9.351}, "sites": [["Sm", "4a", 0.2275, 0.2275, 0], ["Mg", "8b", 0.0302, 0.738, 0.9006], ["H", "4a", 0.7462, 0.7462, 0], ["H", "8b", 0.0261, 0.9615, 0.3777], ["H", "8b", 0.065, 0.4233, 0.824], ["H", "8b", 0.1586, 0.6909, 0.5041]], "relaxed_in": "r²SCAN", "starting_structure": "a calculated one from the Materials Project"}, "ground_state": {"method": "r²SCAN", "program": "our DFT code", "energy_above_hull_meV_per_atom": 33, "band_gap_eV": 2.84, "magnetic_order_without_4f_moments": "none"}, "notes_on_the_results": {"notes": ["On 16 k-points, with the screening and the empty bands cut off at 100 eV, G₀W₀'s gap is an unconverged 3.99 eV. Extrapolating the mesh, from 8 and 16 points, changes that by +0.01 eV. Extrapolating the basis, by runs with harder PAW files and cutoffs of up to 260 eV on a coarser mesh, and by a remainder that is fitted to higher cutoffs in small cells, changes it by +0.12 eV. An edge lies between the mesh's points, where the correction is interpolated. The numerical error is about ±0.06 eV, mostly from the basis."]}, "run_times": {"this_property": ["Our DFT code, G₀W₀@r²SCAN quasiparticle energies with their ground state, 4 runs (40 atoms): from 29 s (2 k-points, 892 bands, 100 eV screening cutoff) to 2.3 min (8 k-points, 892 bands, 100 eV screening cutoff) on 4 vCPUs (Intel Xeon), summing to 5.7 min.", "Our DFT code, G₀W₀@r²SCAN quasiparticle energies with their ground state, 2 runs (40 atoms): 43 s (16 k-points, 892 bands, 100 eV screening cutoff) and 75 s (2 k-points, 3,495 bands, 260 eV screening cutoff) on 16 vCPUs (AMD EPYC).", "Our DFT code, r²SCAN single point with band energies (40 atoms, 36 k-points, bands at 2 k-points): 22 s on 4 vCPUs (Intel Xeon).", "Together these used 56 vCPU-minutes."]}}